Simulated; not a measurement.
{"formula": "Y8Co", "space_group": "P-62m", "property": "orbital make-up of the electronic states", "method": {"name": "r²SCAN, with Löwdin's projections of the states", "program": "our DFT code", "known_error": "In our tests on 61 crystals, our DFT code and VASP agreed within 0.05 eV on a centre and 1 point on a share nine times in ten, but another choice of orbitals often changes a share by 10 to 60% of itself, and typically moves a centre by 0.1 eV, or by 0.3 for an early metal's d and 0.7 for a metal's p."}, "notes": ["Our DFT code projects the states on free atoms' orbitals, made orthogonal by Löwdin's method, and our own script averages over energy, so counts and shares are approximate.", "A shell's centre is the mean energy of the middle 80% of its filled states, over all its element's atoms, and its marks are the means around their 10% and 90% points. Its count includes its share of the bonds, so a formally empty shell has one too.", "Energies are from the Fermi level, and states are counted down to −12 eV, or −17 for Y 4d. A shell may have gaps between its marks, so its centre is a mean and needn't be a level. Weight in a distant band can pull a mark far out, and the centre too.", "Densities of states are of both spins, and are converged to about 5%, except beside narrow peaks and in dips. Those at the Fermi level are averaged over about 0.1 eV, so beside a steep edge they take in its tail.", "The rest of the states lies in shells that aren't named, such as most elements' outer s, or in no orbital, as between the atoms. Most metals' empty p shells aren't projected on, so their neighbours' counts and shares take in part of that weight.", "The d shell of Y is wide enough to take in part of the neighbours' states, so its weight in the filled states and at the Fermi level can be too high.", "The remaining notes are on the crystal's structure and ground state.", "r²SCAN puts the magnetic metals Cr, Fe and Co too low in energy beside many of their compounds, so one that has been made can seem unstable, most of all where that element is among its competing phases.", "r²SCAN can give a metal moments that are too large, or that the real one lacks, and can choose the wrong order."], "caution": "The crystal's structure or ground state is in some doubt; see the notes after the results.", "values": {"filled_shells": {"Y 4d": {"electrons_per_atom": 2.1, "centre_eV": -0.96, "lower_mark_eV": -2.1, "upper_mark_eV": -0.2}, "Co 3d": {"electrons_per_atom": 7.9, "centre_eV": -1.56, "lower_mark_eV": -2.4, "upper_mark_eV": -0.6}}, "states_at_the_fermi_level_per_eV_per_atom": 0.68, "mean_states_per_eV_per_atom_in_ranges_from_the_fermi_level": {"−1.5 to 0 eV": 1.36, "−0.3 to 0 eV": 1.2, "0 to 0.3 eV": 0.86, "0 to 1.5 eV": 1.11}, "shares_at_the_fermi_level_percent": {"Y 4d": 81, "Co 3d": 5, "the rest": 14}, "states_at_the_fermi_level_per_eV_per_atom_of_its_element": {"Y 4d": 0.62, "Co 3d": 0.33}}, "structure": {"cell": {"a": 9.253, "c": 3.66}, "sites": [["Y", "2c", "1/3", "2/3", 0], ["Y", "3f", 0.2353, 0, 0], ["Y", "3g", 0.6124, 0, 0.5], ["Co", "1b", 0, 0, 0.5]], "relaxed_in": "r²SCAN", "starting_structure": "a calculated one from the Open Quantum Materials Database"}, "ground_state": {"method": "r²SCAN", "program": "our DFT code", "energy_above_hull_meV_per_atom": 57, "magnetic_order": "antiferromagnetic"}, "notes_on_the_results": {"notes": ["Within 1.5 eV of the Fermi level the density of states, per eV and atom and averaged over about 0.1 eV, is highest (1.61) at the upper end of that range. Within 1.5 eV of the Fermi level it is lowest (0.62) at +0.05 eV.", "The remaining notes are on the crystal's structure and ground state.", "In its magnetic order, a distortion strains the crystal by up to 0.3% and shifts atoms by up to 0.03 Å, which is averaged out in the structure that is given."]}, "run_times": {"this_property": ["Our DFT code, r²SCAN single point with density of states (18 atoms, 120 k-points, 504-point k-mesh for the density of states, spin-polarised): 15 min on 16 vCPUs (AMD EPYC)."]}}